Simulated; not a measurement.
{"formula": "LiZn(SO4)F", "space_group": "Pnma", "property": "surface energy and band edges", "of": {"face": "(0 0 1)", "termination": "2 O, with Zn at 0.43 Å beneath it as cut"}, "method": {"name": "r²SCAN on a slab, with HSE06 for the band edges that are marked so", "program": "dft", "known_error": "In our tests on ten faces, ionisation energies were on average 0.4 eV off in HSE06 and 0.8 in r²SCAN, and up to 1.1 and 1.7 too low (MgO), and seven faces' affinities 0.3 and 0.4 eV off on average, and up to 0.9 and 1.2; the surface energy is untested."}, "notes": ["The band edges are the crystal's own, and leave out the face's states in the gap.", "The cut isn't flat, but goes round some atoms.", "The slab is bare and stoichiometric. A learned potential (PET-OMat) chose its cut and starting positions, from which r²SCAN relaxed it, with its middle held. A reconstruction may have been missed.", "The remaining notes are on the crystal's structure and ground state.", "The gap in r²SCAN is typically 20 to 30% too narrow, by our tests."], "values": {"surface_energy_J_per_m2": 0.38, "ionisation_energy_eV": 7.64, "electron_affinity_eV": 2.36, "ionisation_energy_hse06_eV": 8.59, "electron_affinity_hse06_eV": 1.89, "gap_at_face_eV": 5.01, "empty_surface_states_below_conduction_bottom_eV": 0.27, "tensile_surface_stress_averaged_over_directions_N_per_m": 1.3, "outer_atoms_move_out_from_slab_middle_A": {"O": -0.01}}, "structure": {"cell": {"a": 7.374, "b": 6.298, "c": 7.459}, "sites": [["Li", "4a", 0, 0, 0], ["Zn", "4c", 0.1378, 0.25, 0.2926], ["S", "4c", 0.3663, 0.25, 0.8556], ["O", "4c", 0.0326, 0.25, 0.5367], ["O", "4c", 0.2029, 0.25, 0.9696], ["O", "8d", 0.1348, 0.5618, 0.2355], ["F", "4c", 0.3984, 0.25, 0.3612]], "relaxed_in": "r²SCAN", "starting_structure": "a calculated one from the Materials Project", "slab": {"atoms": 96, "thickness_A": 22.4, "surface_cell": {"a": 6.3, "b": 7.37, "gamma": 90.0}}}, "ground_state": {"method": "r²SCAN", "program": "dft", "energy_above_hull_meV_per_atom": 0, "magnetic_order": "none"}, "notes_on_the_results": {"notes": ["The cut breaks 8.6 Li–O (2.06 Å) and 4.3 Zn–F (2.11 Å) bonds per nm², besides 4.3 Zn–O (2.46 Å) contacts, for the two new faces together."]}, "run_times": {"this_property": ["The learned potential PET-OMat, first guess at the structure, which DFT may not use (32 atoms): 11 s on 4 vCPUs (Intel Xeon).", "The learned potential PET-OMat, screening and relaxations of candidate slabs, 3 runs (at most 128 atoms): from 4.4 min (1 face) to 22 min (12 faces) on 16 vCPUs (AMD EPYC), summing to 32 min.", "r²SCAN relaxation in a fixed cell, 8 runs (cell with vacuum): from 17 s (64 atoms, 9 k-points, 7 steps) to 44 s (96 atoms, 6 k-points, 7 steps) on 16 vCPUs, summing to 4.8 min.", "r²SCAN single point, 11 runs (cell with vacuum): from 14 s (64 atoms, 12 k-points) to 76 s (96 atoms, 8 k-points) on 16 vCPUs, summing to 5.0 min.", "r²SCAN single point, 5 runs: from 15 s (32 atoms, 48 k-points) to 31 s (64 atoms, 4 k-points, cell with vacuum) on 4 vCPUs, summing to 1.8 min.", "r²SCAN single point with band energies, 4 runs (96 atoms, cell with vacuum): from 70 s (12 k-points, bands at 16 k-points) to 2.2 min (8 k-points, bands at 14 k-points) on 16 vCPUs, summing to 6.0 min.", "r²SCAN single point with band energies, 2 runs (32 atoms, bands at 1 k-point): 12 s (36 k-points) and 16 s (3×3×3 k-mesh) on 4 vCPUs.", "HSE06 single point with band energies (32 atoms, 3×3×3 k-mesh, bands at 1 k-point): 21 s on 16 vCPUs (AMD EPYC).", "HSE06 single point, 4 runs (64 atoms, 4 k-points, cell with vacuum): 43 to 59 s each on 16 vCPUs, summing to 3.4 min.", "Together these used 14 vCPU-hours.", "These runs were for 4 cuts of its faces together."]}}